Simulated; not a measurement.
{"subject": "A step of wet etching: the Sn–O bond of SnF₃–OSn(OH)₃, attacked in water by HF₂⁻, with 3 further water molecules", "context": "The cluster is a free molecule that stands for one site of SnO₂, with no lattice to hold it. A metal starts with at most four neighbours here, fewer than it has in many solids, and so may react far more easily than its film. Its levels include its uptake of water, which is taken to be fast, so they aren't like for like with a nonmetal's. It can take up only the case's own few waters, which it shares with any second metal, so it may still have too few. The etchant is met in buffered and dilute HF. Clusters and etchants are crossed systematically, so this needn't be a workable etch, and one step's rate isn't a film's etch rate.", "cluster_smiles": "[OH][Sn]([OH])([OH])[O:2][Sn:1]([F])([F])[F]", "etchant_smiles": "[F-:3].F", "numbered_atoms": "1 is the centre, 2 leaves it, and 3 or an atom like it attacks. Protons on N, O, S and halogens are free to move, so the names are of the starting forms.", "total_charge": -1, "method": {"search": "A learned potential (OrbMol-v2), with a correction for the solvent that we fitted to DFT, searched at random for the complexes, intermediates and saddles, with protons passing directly or by way of the other molecules. It kept only paths on which the named etchant breaks the named bond, though a water may bind the centre too, and which leave the cluster's other bonds whole. So an attack by another of the molecules, on another bond or on a capping group may be faster. It also left out structures with a further bridge to a metal, which can be much lower. Most of that search ran on a quicker network that we taught to copy the potential, which then refined the lowest. A second search tried more of the waters on each metal, and other ways of sharing them and their protons, at the minima and saddles of the likelier paths, and a third did so again at those that then seemed to decide the barrier. DFT converged those that seemed clearly lower, and ωB97M-V chose among them. B3LYP-D4 binds each of a metal's ligands about 10 kJ/mol more weakly than ωB97M-V. That, and its liking for H₃O⁺, were then allowed for in choosing those forms, the paths and the side wells. All structures are closed shells, so no path by way of radicals, or of the solid's own electrons and holes, was searched.", "structures_and_vibrations": "B3LYP-D4 in PySCF, in a C-PCM continuum of water with SMD's radii (but at least 2 Å for metals), then converged the lowest candidates, followed each saddle downhill to both its ends by relaxations in short steps, and gave the vibrations, by differences of its forces. Its basis is def2-SVP on H to F, and def2-TZVP on heavier atoms without the main groups' f functions, with diffuse functions on N, chalcogens and halogens. Every structure, vibration and energy here is from DFT or beyond. ", "energies": "Final energies are single points by PySCF, in the def2-TZVPD basis with density fitting, in SMD's continuum of water at 25 °C, with SMD18's radii for Br and I and at least 2 Å for each metal. Elements past Kr have def2's scalar-relativistic core potentials, and there is no other relativity, no spin–orbit coupling and no counterpoise correction. The second continuum is C-PCM, with 1.2 times the van der Waals radii (1.32 Å for H, and at least 2.4 Å for metals) and no surface tensions. The values in a vacuum are on the same structures. There most ions with two or more negative charges don't bind their last electrons, which only the basis holds in. CCSD(T) is a composite estimate of its basis limit in a vacuum, with ωB97M-V's solvation energy added: Hartree–Fock in quadruple zeta, MP2's correlation extrapolated from triple and quadruple zeta (both by PySCF), and Psi4's DLPNO-CCSD(T) less its local MP2 in triple zeta, with its normal cut-offs, but for a tight one on pairs and looser ones on triples. The bases are jun-cc-pV(n+d)Z for H, B to F and Al to Cl, cc-pwCVnZ for the d block, and aug-cc-pwCVnZ less its highest diffuse shell for the heavier p block, with core potentials from Cu on. The d block's outer cores and the heavier p block's d shells are correlated, and other cores are frozen. On 14 small reactions of ours, the local approximation was 0.014 eV (0.6% of their mean size) from canonical CCSD(T) on average, and at most 0.04 eV (3%), and bound every complex a little too weakly.", "charges_and_bond_orders": "Charges, Wiberg's bond orders (both in intrinsic atomic orbitals) and frontier levels are ωB97M-V's in SMD. Atoms are numbered by their lines in that point's own structure, and angles are in degrees.", "free_energies": "A free energy adds to each method's energy the zero-point and thermal terms of a rigid rotor and harmonic oscillator, with Grimme's free-rotor entropy for soft modes, at 1 mol/L. Each state is the lowest arrangement that was found for it, with no symmetry number or entropy of conformers, so values are for one bond. Changes of conformer and of hydrogen bonds, the moves of protons away from an intermediate's centre or within the reactants' and products' complexes, and a metal's uptake of water are all taken to be fast.", "barriers_and_rates": "The barrier is the largest rise in free energy along the path, from the separate reactants, their complex, or any intermediate that is reached before that rise's top. B3LYP-D4, with estimated thermal terms, judges which minima off the path are so reached. But where such a minimum seemed deep enough to raise the barrier, and its way in lay within about 30 kJ/mol of that top, ωB97M-V at 25 °C settles it for all methods. Every method's barrier is along the path that is lowest by ωB97M-V, which needn't be its own lowest. Rates are Eyring's, with no tunnelling or recrossing. The continuum is that of pure water at 25 °C at every temperature, which is a rough stand-in for a hot or concentrated bath, and its own entropy is counted in the energy. Bringing molecules together costs a gas's entropy here, so a barrier from the separate reactants probably grows too fast with temperature, by roughly 15 kJ/mol in 100 K, and these rates give no reliable activation energy."}, "known_errors": "These calculations missed their check against measurements, in every method. On 31 measured rates of molecules in water, ωB97M-V's barriers are 13 kJ/mol (17%) off on average, which is over a hundredfold in rate. It orders 49 of 53 clearly different pairs of molecules' rates rightly, but its differences are about as far off as the measured ones are large. Against 19 etch rates of Si, Ge and their compounds, each taken as one site's barrier, it's 27 kJ/mol (30%) off, and orders only 16 of 21 clear pairs rightly, so it doesn't predict selectivities. Its 22 activation energies are 30 kJ/mol (51%) too low on average. No molecule tested an oxidation, fluoride's attack on Si, or any bond of Si or Ge but Si–O, and nothing tested HfO₂, ZrO₂, a low-k film or any III–V compound but AlN. For metals, ωB97M-V's barriers are 15 kJ/mol (29%) too low on average for eight exchanges on dissolved Al and Ga. Against nine etch rates of metals' oxides they are 44 (54%) too low, and order only 8 of 14 clear pairs rightly. In our own tests, three new searches in place of the one, with an earlier and less thorough way of following them up, moved 102 barriers by 4 kJ/mol (6%) on average, 13 of them by over 10, and by at most 26. Converging and vibrating the structures again in a triple-zeta basis on every atom moved 21 smaller cases' barriers by 1.2 kJ/mol (1.4%) on average, and by at most 4. The forces leave out the grid's response. Adding it, on a finer grid, moved 34 structures' free energies by 0.3 kJ/mol on average (0.4% of a typical barrier), and by at most 3.", "separate_reactants": {"about": "The zero of every level is the cluster alone at 1 mol/L, and the etchant together with its waters at 1 mol/L, each in the continuum. Its metal has taken up no more water there, so the other levels include any that it then binds. The etchant's waters are arranged as in a further search, for forms with fewer hydrogen bonds, whose softer vibrations lower the free energy. ", "cluster": {"centre": "Sn6", "centre's_charge": 2.23, "centre's_neighbours": [{"atoms": "Sn6–O5", "group": "O(Sn), which leaves", "length_ang": 1.921, "bond_order": 0.82, "charge": -1.0, "hydrogen_bonds_accepted": 0}, {"atoms": "Sn6–F7", "group": "F", "length_ang": 1.934, "bond_order": 0.6, "charge": -0.6, "hydrogen_bonds_accepted": 0, "angle_from_the_leaving_atom": 111}, {"atoms": "Sn6–F8", "group": "F", "length_ang": 1.937, "bond_order": 0.59, "charge": -0.61, "hydrogen_bonds_accepted": 0, "angle_from_the_leaving_atom": 116}, {"atoms": "Sn6–F9", "group": "F", "length_ang": 1.938, "bond_order": 0.59, "charge": -0.61, "hydrogen_bonds_accepted": 0, "angle_from_the_leaving_atom": 116}], "highest_filled_eV": -11.684, "lowest_empty_eV": -1.224, "imaginary_modes_counted_as_real_per_cm": ["17i"]}, "etchant_with_its_waters": {"molecules": "HF₂⁻ + 3 H₂O", "highest_filled_eV": -11.33, "imaginary_modes_counted_as_real_per_cm": ["52i"]}}, "mechanism": "binding first: the metal takes a new group, beside its waters or in place of one, and the bond breaks afterwards", "lowest_path_found": [{"point": "the reactants' complex", "molecules": "Sn₂H₉O₇F₃ + HF₂⁻", "free_energy_at_25_C_kJ_per_mol": {"ωB97M-V": -156.2, "PBE0-D3(BJ)": -146.7, "r²SCAN-D4": -173.9, "LC-ωPBE-D3(BJ)": -152.3, "ωB97M-V in C-PCM": -185.5}, "energy_without_thermal_terms_by_ωB97M-V_kJ_per_mol": -252.1, "centre": "Sn6", "centre's_charge": 2.1, "centre's_neighbours": [{"atoms": "Sn6–O5", "group": "OH(Sn), which leaves", "length_ang": 2.078, "bond_order": 0.46, "charge": -0.86, "hydrogen_bonds_accepted": 0}, {"atoms": "Sn6–F7", "group": "F", "length_ang": 1.986, "bond_order": 0.5, "charge": -0.67, "hydrogen_bonds_accepted": 0, "angle_from_the_leaving_atom": 92}, {"atoms": "Sn6–F8", "group": "F", "length_ang": 1.982, "bond_order": 0.5, "charge": -0.66, "hydrogen_bonds_accepted": 0, "angle_from_the_leaving_atom": 173}, {"atoms": "Sn6–F9", "group": "F", "length_ang": 1.986, "bond_order": 0.5, "charge": -0.67, "hydrogen_bonds_accepted": 0, "angle_from_the_leaving_atom": 91}, {"atoms": "Sn6–O12", "group": "OH₂", "length_ang": 2.129, "bond_order": 0.4, "charge": -0.74, "hydrogen_bonds_accepted": 0, "angle_from_the_leaving_atom": 87}, {"atoms": "Sn6–O14", "group": "OH₂", "length_ang": 2.123, "bond_order": 0.41, "charge": -0.74, "hydrogen_bonds_accepted": 0, "angle_from_the_leaving_atom": 87}]}, {"point": "saddle 1", "what": "Between the two ends of its descents, Sn6–F10 forms and H17 moves from F10 to O4.", "unstable_mode_per_cm": "59i", "that_mode_mostly_changes": ["Sn6–F10"], "free_energy_at_25_C_kJ_per_mol": {"ωB97M-V": -110.2, "PBE0-D3(BJ)": -96.8, "r²SCAN-D4": -130.0, "LC-ωPBE-D3(BJ)": -101.9, "ωB97M-V in C-PCM": -137.8}, "energy_without_thermal_terms_by_ωB97M-V_kJ_per_mol": -199.0, "centre": "Sn6", "centre's_charge": 2.1, "centre's_neighbours": [{"atoms": "Sn6–O5", "group": "OH(Sn), which leaves", "length_ang": 2.032, "bond_order": 0.54, "charge": -0.85, "hydrogen_bonds_accepted": 0}, {"atoms": "Sn6–F7", "group": "F", "length_ang": 1.965, "bond_order": 0.54, "charge": -0.64, "hydrogen_bonds_accepted": 0, "angle_from_the_leaving_atom": 113}, {"atoms": "Sn6–F8", "group": "F", "length_ang": 1.995, "bond_order": 0.48, "charge": -0.67, "hydrogen_bonds_accepted": 0, "angle_from_the_leaving_atom": 88}, {"atoms": "Sn6–F9", "group": "F", "length_ang": 2.034, "bond_order": 0.42, "charge": -0.63, "hydrogen_bonds_accepted": 1, "angle_from_the_leaving_atom": 87}, {"atoms": "Sn6–F10", "group": "FH", "length_ang": 3.047, "bond_order": 0.05, "charge": -0.59, "hydrogen_bonds_accepted": 1, "angle_from_the_leaving_atom": 74}, {"atoms": "Sn6–O14", "group": "OH", "length_ang": 1.975, "bond_order": 0.71, "charge": -0.92, "hydrogen_bonds_accepted": 0, "angle_from_the_leaving_atom": 133}], "other_changing_bonds": [{"atoms": "O4–H17", "length_ang": 1.307, "bond_order": 0.33}, {"atoms": "F10–H17", "length_ang": 1.063, "bond_order": 0.49}]}, {"point": "intermediate 1", "what": "an intermediate with the bond whole, and a new group other than water on the metal", "molecules": "Sn₂H₉O₇F₄⁻ + HF", "free_energy_at_25_C_kJ_per_mol": {"ωB97M-V": -195.4, "PBE0-D3(BJ)": -175.9, "r²SCAN-D4": -212.6, "LC-ωPBE-D3(BJ)": -187.4, "ωB97M-V in C-PCM": -223.9}, "energy_without_thermal_terms_by_ωB97M-V_kJ_per_mol": -293.0, "centre": "Sn6", "centre's_charge": 2.1, "centre's_neighbours": [{"atoms": "Sn6–O5", "group": "OH(Sn), which leaves", "length_ang": 2.125, "bond_order": 0.4, "charge": -0.85, "hydrogen_bonds_accepted": 0}, {"atoms": "Sn6–F7", "group": "F", "length_ang": 2.002, "bond_order": 0.47, "charge": -0.68, "hydrogen_bonds_accepted": 0, "angle_from_the_leaving_atom": 90}, {"atoms": "Sn6–F8", "group": "F", "length_ang": 1.996, "bond_order": 0.48, "charge": -0.67, "hydrogen_bonds_accepted": 0, "angle_from_the_leaving_atom": 87}, {"atoms": "Sn6–F9", "group": "F", "length_ang": 1.998, "bond_order": 0.48, "charge": -0.68, "hydrogen_bonds_accepted": 0, "angle_from_the_leaving_atom": 177}, {"atoms": "Sn6–F10", "group": "F", "length_ang": 2.038, "bond_order": 0.41, "charge": -0.64, "hydrogen_bonds_accepted": 1, "angle_from_the_leaving_atom": 88}, {"atoms": "Sn6–O14", "group": "OH", "length_ang": 2.043, "bond_order": 0.53, "charge": -0.88, "hydrogen_bonds_accepted": 1, "angle_from_the_leaving_atom": 89}]}, {"point": "saddle 2", "what": "Between the two ends of its descents, Sn6–F11 forms, Sn6–O14 breaks and H15 moves from F11 to O12.", "unstable_mode_per_cm": "192i", "that_mode_mostly_changes": ["F11–H15", "Sn6–F11", "O12–H15"], "free_energy_at_25_C_kJ_per_mol": {"ωB97M-V": -125.2, "PBE0-D3(BJ)": -95.3, "r²SCAN-D4": -142.2, "LC-ωPBE-D3(BJ)": -107.9, "ωB97M-V in C-PCM": -151.9}, "energy_without_thermal_terms_by_ωB97M-V_kJ_per_mol": -231.7, "centre": "Sn6", "centre's_charge": 2.1, "centre's_neighbours": [{"atoms": "Sn6–O5", "group": "OH(Sn), which leaves", "length_ang": 2.096, "bond_order": 0.45, "charge": -0.84, "hydrogen_bonds_accepted": 0}, {"atoms": "Sn6–F7", "group": "F", "length_ang": 2.015, "bond_order": 0.44, "charge": -0.61, "hydrogen_bonds_accepted": 1, "angle_from_the_leaving_atom": 98}, {"atoms": "Sn6–F8", "group": "F", "length_ang": 1.989, "bond_order": 0.51, "charge": -0.66, "hydrogen_bonds_accepted": 0, "angle_from_the_leaving_atom": 124}, {"atoms": "Sn6–F9", "group": "F", "length_ang": 2.014, "bond_order": 0.46, "charge": -0.69, "hydrogen_bonds_accepted": 0, "angle_from_the_leaving_atom": 149}, {"atoms": "Sn6–F10", "group": "F", "length_ang": 2.006, "bond_order": 0.47, "charge": -0.68, "hydrogen_bonds_accepted": 0, "angle_from_the_leaving_atom": 81}, {"atoms": "Sn6–F11", "group": "F", "length_ang": 2.512, "bond_order": 0.17, "charge": -0.64, "hydrogen_bonds_accepted": 1, "angle_from_the_leaving_atom": 67}, {"atoms": "Sn6–O14", "group": "OH₂", "length_ang": 2.29, "bond_order": 0.28, "charge": -0.73, "hydrogen_bonds_accepted": 0, "angle_from_the_leaving_atom": 75}], "other_changing_bonds": [{"atoms": "F11–H15", "length_ang": 1.224, "bond_order": 0.33}, {"atoms": "O12–H15", "length_ang": 1.14, "bond_order": 0.49}]}, {"point": "intermediate 2", "what": "an intermediate with the bond whole, and a new group other than water on the metal", "molecules": "Sn₂H₈O₆F₅⁻ + H₂O", "free_energy_at_25_C_kJ_per_mol": {"ωB97M-V": -216.0, "PBE0-D3(BJ)": -188.6, "r²SCAN-D4": -227.4, "LC-ωPBE-D3(BJ)": -202.1, "ωB97M-V in C-PCM": -243.1}, "energy_without_thermal_terms_by_ωB97M-V_kJ_per_mol": -320.6, "centre": "Sn6", "centre's_charge": 2.13, "centre's_neighbours": [{"atoms": "Sn6–O5", "group": "OH(Sn), which leaves", "length_ang": 2.082, "bond_order": 0.44, "charge": -0.85, "hydrogen_bonds_accepted": 0}, {"atoms": "Sn6–F7", "group": "F", "length_ang": 2.005, "bond_order": 0.45, "charge": -0.64, "hydrogen_bonds_accepted": 1, "angle_from_the_leaving_atom": 90}, {"atoms": "Sn6–F8", "group": "F", "length_ang": 2.027, "bond_order": 0.43, "charge": -0.64, "hydrogen_bonds_accepted": 1, "angle_from_the_leaving_atom": 87}, {"atoms": "Sn6–F9", "group": "F", "length_ang": 1.985, "bond_order": 0.5, "charge": -0.66, "hydrogen_bonds_accepted": 0, "angle_from_the_leaving_atom": 179}, {"atoms": "Sn6–F10", "group": "F", "length_ang": 2.014, "bond_order": 0.45, "charge": -0.65, "hydrogen_bonds_accepted": 1, "angle_from_the_leaving_atom": 88}, {"atoms": "Sn6–F11", "group": "F", "length_ang": 1.991, "bond_order": 0.48, "charge": -0.67, "hydrogen_bonds_accepted": 0, "angle_from_the_leaving_atom": 89}]}, {"point": "saddle 3", "what": "Between the two ends of its descents, Sn6–O5 breaks.", "unstable_mode_per_cm": "69i", "that_mode_mostly_changes": ["O5–Sn6"], "free_energy_at_25_C_kJ_per_mol": {"ωB97M-V": -134.4, "PBE0-D3(BJ)": -102.0, "r²SCAN-D4": -147.3, "LC-ωPBE-D3(BJ)": -115.8, "ωB97M-V in C-PCM": -163.0}, "energy_without_thermal_terms_by_ωB97M-V_kJ_per_mol": -236.4, "centre": "Sn6", "centre's_charge": 2.11, "centre's_neighbours": [{"atoms": "Sn6–O5", "group": "OH(Sn), which leaves", "length_ang": 2.706, "bond_order": 0.14, "charge": -0.91, "hydrogen_bonds_accepted": 0}, {"atoms": "Sn6–F7", "group": "F", "length_ang": 1.984, "bond_order": 0.49, "charge": -0.66, "hydrogen_bonds_accepted": 0, "angle_from_the_leaving_atom": 86}, {"atoms": "Sn6–F8", "group": "F", "length_ang": 2.015, "bond_order": 0.44, "charge": -0.62, "hydrogen_bonds_accepted": 1, "angle_from_the_leaving_atom": 85}, {"atoms": "Sn6–F9", "group": "F", "length_ang": 2.035, "bond_order": 0.44, "charge": -0.69, "hydrogen_bonds_accepted": 0, "angle_from_the_leaving_atom": 138}, {"atoms": "Sn6–F10", "group": "F", "length_ang": 2.022, "bond_order": 0.46, "charge": -0.66, "hydrogen_bonds_accepted": 0, "angle_from_the_leaving_atom": 63}, {"atoms": "Sn6–F11", "group": "F", "length_ang": 2.021, "bond_order": 0.46, "charge": -0.69, "hydrogen_bonds_accepted": 0, "angle_from_the_leaving_atom": 143}, {"atoms": "Sn6–O14", "group": "OH₂", "length_ang": 2.195, "bond_order": 0.35, "charge": -0.73, "hydrogen_bonds_accepted": 0, "angle_from_the_leaving_atom": 65}]}, {"point": "the products' complex", "molecules": "SnH₉O₆⁺ + SnHOF₅²⁻", "free_energy_at_25_C_kJ_per_mol": {"ωB97M-V": -197.5, "PBE0-D3(BJ)": -173.1, "r²SCAN-D4": -212.0, "LC-ωPBE-D3(BJ)": -186.4, "ωB97M-V in C-PCM": -217.8}, "energy_without_thermal_terms_by_ωB97M-V_kJ_per_mol": -299.3, "centre": "Sn6", "centre's_charge": 2.12, "centre's_neighbours": [{"atoms": "Sn6–O5", "group": "OH₂(Sn), which leaves", "length_ang": 3.953, "bond_order": 0, "charge": -0.73, "hydrogen_bonds_accepted": 0}, {"atoms": "Sn6–F7", "group": "F", "length_ang": 1.999, "bond_order": 0.47, "charge": -0.68, "hydrogen_bonds_accepted": 0}, {"atoms": "Sn6–F8", "group": "F", "length_ang": 2.0, "bond_order": 0.47, "charge": -0.68, "hydrogen_bonds_accepted": 0}, {"atoms": "Sn6–F9", "group": "F", "length_ang": 1.994, "bond_order": 0.49, "charge": -0.67, "hydrogen_bonds_accepted": 0}, {"atoms": "Sn6–F10", "group": "F", "length_ang": 2.037, "bond_order": 0.41, "charge": -0.63, "hydrogen_bonds_accepted": 1}, {"atoms": "Sn6–F11", "group": "F", "length_ang": 2.045, "bond_order": 0.4, "charge": -0.63, "hydrogen_bonds_accepted": 1}, {"atoms": "Sn6–O14", "group": "OH", "length_ang": 2.041, "bond_order": 0.53, "charge": -0.87, "hydrogen_bonds_accepted": 1}]}], "barrier": {"at_25_C_kJ_per_mol": {"ωB97M-V": 81.6, "PBE0-D3(BJ)": 86.6, "r²SCAN-D4": 80.2, "LC-ωPBE-D3(BJ)": 86.3, "ωB97M-V in C-PCM": 80.1}, "range_over_the_methods_kJ_per_mol": 6.5, "that_range_as_percent_of_ωB97M-V's_barrier": 8, "by_ωB97M-V_it_runs": "from intermediate 2 to saddle 3", "its_parts_by_ωB97M-V_kJ_per_mol": {"energy_in_a_vacuum": 162.8, "the_continuum": -78.5, "zero_point_energy": -2.5, "thermal_enthalpy": -1.4, "minus_T_times_entropy": 1.2}, "the_same_rise_by_the_structures'_B3LYP-D4_kJ_per_mol": 85.5}, "rates": [{"celsius": 25, "barrier_by_ωB97M-V_kJ_per_mol": 81.6, "log10_of_the_rate_per_second_with_1_mol_per_L_of_etchant": {"ωB97M-V": -1.5, "PBE0-D3(BJ)": -2.4, "r²SCAN-D4": -1.2, "LC-ωPBE-D3(BJ)": -2.3, "ωB97M-V in C-PCM": -1.2}}, {"celsius": 80, "barrier_by_ωB97M-V_kJ_per_mol": 82.0, "log10_of_the_rate_per_second_with_1_mol_per_L_of_etchant": {"ωB97M-V": 0.7, "PBE0-D3(BJ)": 0.0, "r²SCAN-D4": 1.0, "LC-ωPBE-D3(BJ)": 0.0, "ωB97M-V in C-PCM": 1.0}}], "another_path": {"mechanism": "binding first: the metal takes a new group, beside its waters or in place of one, and the bond breaks afterwards", "points": ["the reactants' complex", {"point": "saddle 4", "what": "Between the two ends of its descents, Sn6–F10 forms and H24 moves from F10 to O4.", "unstable_mode_per_cm": "74i", "that_mode_mostly_changes": ["Sn6–F10"], "free_energy_at_25_C_kJ_per_mol": {"ωB97M-V": -102.8, "PBE0-D3(BJ)": -89.2, "r²SCAN-D4": -122.3, "LC-ωPBE-D3(BJ)": -94.0, "ωB97M-V in C-PCM": -130.8}, "energy_without_thermal_terms_by_ωB97M-V_kJ_per_mol": -193.9, "centre": "Sn6", "centre's_charge": 2.05, "centre's_neighbours": [{"atoms": "Sn6–O5", "group": "O(Sn), which leaves", "length_ang": 1.962, "bond_order": 0.71, "charge": -1.04, "hydrogen_bonds_accepted": 0}, {"atoms": "Sn6–F7", "group": "F", "length_ang": 2.014, "bond_order": 0.46, "charge": -0.69, "hydrogen_bonds_accepted": 0, "angle_from_the_leaving_atom": 91}, {"atoms": "Sn6–F8", "group": "F", "length_ang": 1.978, "bond_order": 0.51, "charge": -0.66, "hydrogen_bonds_accepted": 0, "angle_from_the_leaving_atom": 111}, {"atoms": "Sn6–F9", "group": "F", "length_ang": 2.076, "bond_order": 0.38, "charge": -0.64, "hydrogen_bonds_accepted": 1, "angle_from_the_leaving_atom": 90}, {"atoms": "Sn6–F10", "group": "FH", "length_ang": 2.985, "bond_order": 0.06, "charge": -0.6, "hydrogen_bonds_accepted": 1, "angle_from_the_leaving_atom": 79}, {"atoms": "Sn6–O14", "group": "OH", "length_ang": 1.989, "bond_order": 0.68, "charge": -0.94, "hydrogen_bonds_accepted": 0, "angle_from_the_leaving_atom": 142}], "other_changing_bonds": [{"atoms": "O4–H24", "length_ang": 1.294, "bond_order": 0.34}, {"atoms": "F10–H24", "length_ang": 1.071, "bond_order": 0.48}], "other_imaginary_modes_counted_as_real_per_cm": ["14i"]}, {"point": "intermediate 3", "what": "an intermediate with the bond whole, and a new group other than water on the metal", "molecules": "Sn₂H₁₀O₇F₄ + F⁻", "free_energy_at_25_C_kJ_per_mol": {"ωB97M-V": -169.0, "PBE0-D3(BJ)": -147.0, "r²SCAN-D4": -186.4, "LC-ωPBE-D3(BJ)": -158.2, "ωB97M-V in C-PCM": -195.5}, "energy_without_thermal_terms_by_ωB97M-V_kJ_per_mol": -278.1, "centre": "Sn6", "centre's_charge": 2.08, "centre's_neighbours": [{"atoms": "Sn6–O5", "group": "O(Sn), which leaves", "length_ang": 1.981, "bond_order": 0.64, "charge": -1.06, "hydrogen_bonds_accepted": 0}, {"atoms": "Sn6–F7", "group": "F", "length_ang": 1.992, "bond_order": 0.49, "charge": -0.67, "hydrogen_bonds_accepted": 0, "angle_from_the_leaving_atom": 178}, {"atoms": "Sn6–F8", "group": "F", "length_ang": 2.001, "bond_order": 0.47, "charge": -0.68, "hydrogen_bonds_accepted": 0, "angle_from_the_leaving_atom": 92}, {"atoms": "Sn6–F9", "group": "F", "length_ang": 2.048, "bond_order": 0.4, "charge": -0.64, "hydrogen_bonds_accepted": 1, "angle_from_the_leaving_atom": 96}, {"atoms": "Sn6–F11", "group": "F", "length_ang": 2.041, "bond_order": 0.42, "charge": -0.65, "hydrogen_bonds_accepted": 1, "angle_from_the_leaving_atom": 91}, {"atoms": "Sn6–O14", "group": "OH₂", "length_ang": 2.158, "bond_order": 0.37, "charge": -0.75, "hydrogen_bonds_accepted": 0, "angle_from_the_leaving_atom": 89}]}, {"point": "saddle 5", "what": "Between the two ends of its descents, H24 moves from F11 to O5.", "unstable_mode_per_cm": "240i", "that_mode_mostly_changes": ["F11–H24", "O5–H24"], "free_energy_at_25_C_kJ_per_mol": {"ωB97M-V": -150.4, "PBE0-D3(BJ)": -138.2, "r²SCAN-D4": -172.8, "LC-ωPBE-D3(BJ)": -145.1, "ωB97M-V in C-PCM": -174.1}, "energy_without_thermal_terms_by_ωB97M-V_kJ_per_mol": -245.5, "centre": "Sn6", "centre's_charge": 2.09, "centre's_neighbours": [{"atoms": "Sn6–O5", "group": "OH(Sn), which leaves", "length_ang": 2.089, "bond_order": 0.44, "charge": -0.92, "hydrogen_bonds_accepted": 0}, {"atoms": "Sn6–F7", "group": "F", "length_ang": 2.002, "bond_order": 0.48, "charge": -0.68, "hydrogen_bonds_accepted": 0, "angle_from_the_leaving_atom": 178}, {"atoms": "Sn6–F8", "group": "F", "length_ang": 2.002, "bond_order": 0.47, "charge": -0.68, "hydrogen_bonds_accepted": 0, "angle_from_the_leaving_atom": 90}, {"atoms": "Sn6–F9", "group": "F", "length_ang": 1.999, "bond_order": 0.48, "charge": -0.68, "hydrogen_bonds_accepted": 0, "angle_from_the_leaving_atom": 91}, {"atoms": "Sn6–F10", "group": "F", "length_ang": 2.039, "bond_order": 0.41, "charge": -0.65, "hydrogen_bonds_accepted": 1, "angle_from_the_leaving_atom": 88}, {"atoms": "Sn6–O12", "group": "OH", "length_ang": 2.062, "bond_order": 0.5, "charge": -0.87, "hydrogen_bonds_accepted": 1, "angle_from_the_leaving_atom": 88}], "other_changing_bonds": [{"atoms": "O5–H24", "length_ang": 1.164, "bond_order": 0.47}, {"atoms": "F11–H24", "length_ang": 1.197, "bond_order": 0.36}]}, "intermediate 1", "saddle 2", "intermediate 2", "saddle 3", "the products' complex"], "barrier_at_25_C_kJ_per_mol": {"ωB97M-V": 81.6, "PBE0-D3(BJ)": 86.6, "r²SCAN-D4": 80.2, "LC-ωPBE-D3(BJ)": 86.3, "ωB97M-V in C-PCM": 80.1}}, "other_minima": [{"point": "intermediate 4", "what": "an intermediate with the bond whole, and a new group other than water on the metal", "molecules": "Sn₂H₈O₆F₅⁻ + H₂O", "free_energy_at_25_C_kJ_per_mol": {"ωB97M-V": -194.6, "PBE0-D3(BJ)": -168.4, "r²SCAN-D4": -208.6, "LC-ωPBE-D3(BJ)": -180.5, "ωB97M-V in C-PCM": -220.2}, "energy_without_thermal_terms_by_ωB97M-V_kJ_per_mol": -305.9, "centre": "Sn6", "centre's_charge": 2.08, "centre's_neighbours": [{"atoms": "Sn6–O5", "group": "O(Sn), which leaves", "length_ang": 1.989, "bond_order": 0.62, "charge": -1.06, "hydrogen_bonds_accepted": 0}, {"atoms": "Sn6–F7", "group": "F", "length_ang": 2.004, "bond_order": 0.47, "charge": -0.68, "hydrogen_bonds_accepted": 0, "angle_from_the_leaving_atom": 92}, {"atoms": "Sn6–F8", "group": "F", "length_ang": 2.033, "bond_order": 0.42, "charge": -0.65, "hydrogen_bonds_accepted": 1, "angle_from_the_leaving_atom": 90}, {"atoms": "Sn6–F9", "group": "F", "length_ang": 1.997, "bond_order": 0.48, "charge": -0.67, "hydrogen_bonds_accepted": 0, "angle_from_the_leaving_atom": 180}, {"atoms": "Sn6–F10", "group": "F", "length_ang": 2.053, "bond_order": 0.4, "charge": -0.65, "hydrogen_bonds_accepted": 1, "angle_from_the_leaving_atom": 91}, {"atoms": "Sn6–F11", "group": "F", "length_ang": 2.056, "bond_order": 0.39, "charge": -0.64, "hydrogen_bonds_accepted": 1, "angle_from_the_leaving_atom": 94}]}], "net_reaction": {"about": "That bond's reaction with the neutral reagent, between separate molecules in the continuum with no explicit water, each at 1 mol/L but for water, which is pure. Against eight measured equilibria, ωB97M-V's net reactions are 28 kJ/mol (109%) too favourable for the four in which HF replaces a borate's OH, and 6 (47%) off on average for the rest. Against the NBS tables (Wagman et al., J. Phys. Chem. Ref. Data 11, Suppl. 2, 1982), ωB97M-V in SMD hydrates a lone HF 14 kJ/mol (43%) too weakly, and a water 4 kJ/mol (16%) too strongly, which by itself makes the side with HF too high.", "smiles": "F + [OH][Sn]([OH])([OH])[O][Sn]([F])([F])[F] >> [F][Sn]([F])([F])[F] + [OH][Sn]([OH])([OH])[OH]", "free_energy_at_25_C_kJ_per_mol": {"ωB97M-V": -8.6, "PBE0-D3(BJ)": -7.3, "r²SCAN-D4": -11.1, "LC-ωPBE-D3(BJ)": -8.9, "CCSD(T)": -3.3, "ωB97M-V in C-PCM": -2.0}, "energy_without_thermal_terms_by_ωB97M-V_kJ_per_mol": 4.5}, "other_saddles_or_held_points": {"about": "These are the structures' own B3LYP-D4 energies, with no thermal terms, above the reactants' complex. None is on the paths above.", "list": [{"between": ["intermediate 4", "intermediate 2"], "is_a_saddle": true, "energy_kJ_per_mol": -15.5, "changing_bonds_ang": ["O–H 1.35", "O–H 1.41", "O–H 1.08", "O–H 1.11"]}, {"between": ["intermediate 4", "intermediate 3"], "is_a_saddle": false, "energy_kJ_per_mol": 38.8, "changing_bonds_ang": ["Sn–F 3.56"]}, {"between": ["the products' complex", "intermediate 1"], "is_a_saddle": false, "energy_kJ_per_mol": 58.2, "changing_bonds_ang": ["O–Sn 3.65"]}]}, "starts_in_the_search": 9369, "series": ["MF₃–OM(OH)₃, in which what changes is the element M", "SnF₃–OSn(OH)₃ with each etchant"], "structures_ang": {"the separate cluster": ["O 1.405 0.342 2.378", "Sn 0.069 -0.420 1.141", "O -1.552 -0.878 2.164", "O 0.621 -1.930 -0.001", "O -0.396 0.989 -0.194", "Sn -0.381 1.027 -2.115", "F -0.782 2.805 -2.762", "F -1.673 -0.108 -3.007", "F 1.302 0.576 -2.963", "H 2.211 0.614 1.904", "H -1.670 -0.295 2.935", "H 0.848 -2.720 0.520"], "the reactants' complex": ["O 1.553 -2.253 2.567", "Sn 0.222 -0.890 1.879", "O 1.533 0.561 1.367", "O -0.362 -2.071 0.354", "O -1.209 0.489 1.014", "Sn -1.405 1.340 -0.871", "F -1.741 3.136 -0.092", "F -1.400 2.036 -2.728", "F -3.350 0.939 -0.906", "F 2.017 1.033 -2.835", "F 0.701 -0.697 -3.535", "O -1.042 -0.601 -1.665", "O -0.908 -0.664 3.507", "O 0.680 1.727 -0.775", "H 1.993 -1.938 3.373", "H 2.452 0.249 1.411", "H 0.218 -2.841 0.241", "H -1.951 0.684 1.610", "H -0.758 -1.265 -0.949", "H -0.372 -0.658 -2.417", "H -0.594 -1.252 4.213", "H 1.223 1.475 -1.586", "H 1.119 1.301 0.039", "H 1.382 0.161 -3.217"], "saddle 1": ["O -1.061 -2.220 0.884", "Sn -0.304 -0.341 1.414", "O 1.224 -1.296 2.309", "O -1.654 0.693 0.240", "O 0.847 -0.445 -0.472", "Sn 1.263 0.775 -2.043", "F 3.177 0.848 -2.484", "F 1.072 -0.805 -3.246", "F 1.644 2.217 -0.660", "F -1.745 0.296 -2.092", "F 0.301 -3.057 -0.842", "O -1.457 0.042 3.023", "O 0.789 1.567 1.672", "O 0.173 2.027 -3.112", "H -1.989 -2.179 0.600", "H 1.982 -0.700 2.423", "H -1.743 0.457 -1.042", "H 0.810 -1.387 -0.778", "H -1.082 -0.374 3.815", "H -0.382 -2.740 -0.042", "H 0.247 2.272 2.065", "H 1.155 1.928 0.815", "H -0.737 1.671 -3.099", "H -2.531 0.754 0.653"], "intermediate 1": ["O -0.628 -2.696 1.143", "Sn 0.014 -0.793 1.121", "O 1.730 -1.287 2.040", "O -1.791 -0.144 0.025", "O 0.810 -0.958 -0.838", "Sn 0.947 0.272 -2.566", "F 2.864 -0.256 -2.798", "F 0.366 -1.322 -3.617", "F 0.977 1.376 -4.231", "F -1.013 0.749 -2.278", "F -2.957 1.121 2.138", "O -1.027 -0.099 2.788", "O 0.645 1.280 0.986", "O 1.392 1.854 -1.351", "H -1.491 -2.783 0.708", "H 2.255 -0.498 2.246", "H -1.600 0.272 -0.861", "H 0.944 -1.896 -1.055", "H -1.246 -0.822 3.399", "H -2.117 0.581 2.504", "H -0.018 1.924 1.287", "H 0.976 1.586 0.046", "H 2.335 2.082 -1.385", "H -2.369 0.457 0.548"], "saddle 2": ["O 0.580 -3.078 -0.227", "Sn 0.052 -1.398 0.761", "O -0.593 0.458 1.855", "O -0.355 -2.231 2.553", "O 0.193 -0.307 -1.106", "Sn 0.051 1.725 -1.599", "F -0.587 2.419 0.182", "F -1.352 2.495 -2.780", "F 0.948 3.514 -1.824", "F 0.988 1.068 -3.248", "F -2.177 0.665 -1.130", "O -1.968 -1.355 0.076", "O 1.934 -0.667 1.052", "O 2.038 1.506 -0.481", "H -2.122 -0.384 -0.502", "H -1.478 0.365 2.249", "H -0.283 -3.197 2.489", "H -0.629 1.277 1.288", "H 2.063 0.737 0.171", "H -2.627 -1.407 0.787", "H -0.057 -3.282 -0.929", "H 2.136 -0.556 1.995", "H 2.316 2.304 -0.004", "H 0.927 -0.675 -1.628"], "intermediate 2": ["O -0.109 -0.175 2.040", "Sn -1.412 -0.198 0.519", "O -0.857 -2.313 0.217", "O -2.548 -0.249 -1.146", "O 0.146 0.249 -0.888", "Sn 1.884 1.395 -0.900", "F 2.165 0.995 1.045", "F 0.732 2.969 -0.349", "F 3.524 2.513 -0.917", "F 2.903 -0.286 -1.335", "F 1.566 1.771 -2.828", "O -1.582 2.042 0.581", "O -3.015 -0.507 1.708", "O 1.680 -2.574 -0.375", "H -1.779 2.402 1.462", "H -1.360 -2.753 -0.489", "H -3.461 -0.486 -0.919", "H 0.126 -2.421 -0.017", "H 2.109 -1.752 -0.702", "H -0.751 2.491 0.271", "H 0.749 0.216 1.775", "H -2.748 -0.561 2.639", "H 2.196 -2.837 0.403", "H -0.158 0.068 -1.794"], "saddle 3": ["O -0.283 -0.998 -1.884", "Sn -0.968 -1.257 0.033", "O -1.720 0.846 0.164", "O -0.545 -3.212 0.329", "O 0.806 -0.484 0.643", "Sn 2.045 1.835 0.002", "F 3.731 0.882 0.434", "F 0.192 2.480 -0.457", "F 2.824 2.711 -1.662", "F 1.447 1.604 1.919", "F 2.617 3.617 0.766", "O -1.539 -1.137 2.256", "O -2.917 -1.580 -0.386", "O 1.838 0.390 -1.637", "H -2.044 -1.908 2.569", "H -2.514 1.024 -0.368", "H 0.393 -3.331 0.547", "H -1.035 1.521 -0.092", "H 0.960 -0.131 -1.776", "H -2.078 -0.358 2.482", "H -0.958 -0.642 -2.484", "H -3.075 -2.529 -0.514", "H 2.037 0.872 -2.458", "H 0.784 -0.214 1.576"], "the products' complex": ["O 1.090 2.602 -1.872", "Sn 0.959 1.661 -0.089", "O 0.575 0.284 1.577", "O 0.323 3.178 1.083", "O -1.110 1.227 -0.473", "Sn -1.509 -2.677 -0.001", "F -3.044 -3.213 -1.163", "F -2.356 -3.457 1.634", "F -0.609 -4.410 -0.402", "F -0.580 -1.867 -1.623", "F 0.148 -2.186 1.092", "O 1.306 -0.166 -1.270", "O 2.898 1.541 0.469", "O -2.299 -0.826 0.341", "H 2.072 -0.681 -0.964", "H 1.247 0.336 2.277", "H 1.075 3.573 1.552", "H 0.437 -0.691 1.372", "H -1.574 0.359 -0.113", "H 0.554 -0.817 -1.397", "H 0.878 3.543 -1.766", "H 3.449 2.089 -0.113", "H -2.582 -0.713 1.263", "H -1.348 1.312 -1.412"], "saddle 4": ["O -1.129 -2.175 0.495", "Sn -0.615 -0.170 0.751", "O 0.747 -0.921 2.397", "O -1.747 0.623 -0.794", "O 1.004 -0.318 -0.403", "Sn 1.831 0.814 -1.776", "F 2.253 -0.801 -2.903", "F 3.766 1.048 -1.440", "F 1.557 2.487 -0.577", "F -0.862 0.313 -2.963", "F -0.023 -3.483 2.128", "O -2.003 0.146 2.167", "O 0.119 1.796 1.399", "O 1.375 1.941 -3.350", "H 0.560 -0.518 3.263", "H 0.629 -1.896 2.517", "H -2.701 0.463 -0.714", "H -0.553 -2.958 1.353", "H -2.612 -0.608 2.213", "H -0.915 -2.489 -0.400", "H -0.573 2.440 1.631", "H 0.690 2.206 0.679", "H 0.514 1.619 -3.674", "H -1.310 0.441 -1.999"], "intermediate 3": ["O 1.417 -1.717 -1.124", "Sn -0.293 -1.480 0.186", "O -1.830 -0.791 1.682", "O -1.578 -2.600 -0.897", "O -0.649 0.219 -0.752", "Sn -0.623 2.143 -0.281", "F -0.586 4.093 0.123", "F -1.995 2.566 -1.675", "F 0.872 1.993 1.111", "F 2.303 0.399 -1.988", "F -1.988 1.839 1.205", "O 1.195 -0.493 1.539", "O 0.208 -3.023 1.369", "O 1.004 2.433 -1.668", "H 1.088 -0.720 2.478", "H -1.635 -0.993 2.613", "H -2.033 -2.049 -1.554", "H -1.970 0.192 1.622", "H 0.743 2.778 -2.538", "H 1.561 1.547 -1.830", "H 2.153 -2.231 -0.751", "H -0.327 -3.800 1.141", "H 1.807 -0.812 -1.484", "H 1.156 0.505 1.473"], "saddle 5": ["O -0.947 -1.173 1.925", "Sn 0.749 -1.209 0.536", "O 2.286 -0.952 -0.919", "O 2.023 -1.969 1.837", "O 0.632 0.797 0.592", "Sn 0.134 2.062 -0.994", "F -0.378 3.207 -2.554", "F 1.459 3.408 -0.332", "F -1.282 2.933 0.117", "F -1.255 0.677 -1.554", "F -0.215 1.187 2.752", "O 1.594 1.115 -2.099", "O -0.206 -2.411 -0.710", "O -2.855 -0.494 0.285", "H 1.328 0.974 -3.021", "H 2.434 -1.708 -1.513", "H 1.571 -2.222 2.660", "H -3.323 -1.232 -0.135", "H -1.769 -0.974 1.358", "H 2.051 -0.097 -1.516", "H -0.818 -0.351 2.478", "H -1.113 -2.584 -0.404", "H -2.325 -0.076 -0.433", "H 0.226 1.092 1.643"], "intermediate 4": ["O 1.825 -1.129 -1.518", "Sn -0.004 -1.393 -0.262", "O -1.611 -1.348 1.238", "O -1.076 -2.393 -1.652", "O -0.527 0.428 -0.814", "Sn 0.344 2.216 -0.860", "F -0.568 2.697 -2.580", "F -1.174 2.990 0.249", "F 1.217 4.011 -0.904", "F 1.972 1.454 -1.852", "F 1.379 1.928 0.893", "O 1.129 -0.536 1.452", "O 0.782 -3.077 0.497", "O -2.319 1.092 1.833", "H 1.311 0.443 1.330", "H -1.898 -0.399 1.469", "H -1.552 -1.769 -2.223", "H -2.413 -1.829 0.973", "H -1.899 1.776 1.261", "H -2.063 1.324 2.739", "H 2.644 -1.512 -1.160", "H 0.520 -3.838 -0.046", "H 2.001 -0.162 -1.696", "H 1.979 -0.971 1.633"]}, "run_times": ["search by a learned potential (OrbMol-v2) plus a model of solvation (24 atoms): 482 s on 32 vCPUs (Intel Xeon).", "convergence of saddles, with the descents to their ends, by B3LYP-D4 in C-PCM water, in PySCF, 14 runs (24 atoms): 314 to 1,205 s each on 16 vCPUs (AMD EPYC, Intel Xeon).", "relaxation of the lowest candidates by B3LYP-D4 in C-PCM water, in PySCF, 7 runs (24 atoms): 199 to 728 s each on 16 vCPUs (AMD EPYC, Intel Xeon).", "search by a learned potential (OrbMol-v2) plus a model of solvation, 5 runs (12 to 24 atoms): 78 to 2,285 s each on 16 vCPUs (AMD EPYC, Intel Xeon).", "vibrations by B3LYP-D4 in C-PCM water, in PySCF, 12 runs (24 atoms): 470 to 1,201 s each on 32 vCPUs (AMD EPYC, Intel Xeon).", "def2-TZVPD single points in PySCF, in four functionals in SMD water, and in ωB97M-V also in C-PCM and a vacuum, 15 runs (24 atoms): 555 to 986 s each on 8 vCPUs (AMD EPYC, Intel Xeon).", "relaxation of the lowest candidates by B3LYP-D4 in C-PCM water, in PySCF (12 atoms): 411 s on 8 vCPUs (AMD EPYC).", "vibrations by B3LYP-D4 in C-PCM water, in PySCF (12 atoms): 161 s on 16 vCPUs (AMD EPYC).", "relaxation of the lowest candidates by B3LYP-D4 in C-PCM water, in PySCF, 7 runs (2 to 12 atoms): 12 to 130 s each on 4 vCPUs (AMD EPYC, Intel Xeon).", "vibrations by B3LYP-D4 in C-PCM water, in PySCF, 6 runs (2 to 12 atoms): 7 to 189 s each on 4 vCPUs (AMD EPYC, Intel Xeon).", "def2-TZVPD single points in PySCF, in four functionals in SMD water, and in ωB97M-V also in C-PCM and a vacuum, 6 runs (2 to 12 atoms): 11 to 264 s each on 4 vCPUs (AMD EPYC, Intel Xeon).", "search by a learned potential (OrbMol-v2) plus a model of solvation, 3 runs (2 to 9 atoms): 11 to 143 s each on 4 vCPUs (AMD EPYC)."]}